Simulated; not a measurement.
{"formula": "Cs2MgNp2Se6", "space_group": "C2/m", "property": "a calculation that gave no result", "of": {"calculation": "a calculation of field gradients", "settings": {"element": "Mg", "spin_orbit": false}}, "method": {"name": "a calculation of field gradients, for the crystal as relaxed in r²SCAN+rVV10", "program": "dft"}, "notes": ["The remaining notes are on the crystal's structure and ground state.", "A partly filled 5f shell has several states in r²SCAN, and a calculation can end in one that is up to 0.1 eV per atom above the lowest, with another gap and another ranking of the magnetic orders.", "The ground state's moments on neptunium are the spins alone, without the orbital moments that spin–orbit coupling brings. The real moments on neptunium, and their order, may be quite different, or they may vanish.", "r²SCAN puts the filled 5f levels of neptunium too high and the empty ones too low, so the real gap may be much wider than r²SCAN's.", "r²SCAN+rVV10 can choose the wrong magnetic order, or give one to a crystal that really has none."], "structure": {"cell": {"a": 7.129, "b": 12.297, "c": 8.79, "beta": 105.46}, "sites": [["Cs", "4g", 0, 0.1657, 0], ["Mg", "2c", 0, 0, 0.5], ["Np", "4h", 0, 0.3332, 0.5], ["Se", "4i", 0.2717, 0, 0.3194], ["Se", "8j", 0.226, 0.1653, 0.6813]], "relaxed_in": "r²SCAN+rVV10", "starting_structure": "a calculated one from the Alexandria database"}, "ground_state": {"method": "r²SCAN+rVV10", "program": "dft", "energy_above_hull_meV_per_atom": 24, "magnetic_order": "antiferromagnetic"}, "notes_on_the_results": {"notes": ["The electrons settled in another state when they were calculated again."]}, "run_times": {"this_calculation": ["r²SCAN+rVV10 single point with electric field gradients, 2 runs (22 atoms, 140 k-points, spin-polarised): 3.8 to 14 min each on 32 vCPUs (Intel Xeon)."]}}